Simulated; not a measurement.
{"series": "Core levels after a step on α-cristobalite SiO₂(101) with 4.9 single silanols per nm²: Si(nPr)L₃ binds at O–H and loses L as HL", "what_changes": "the ligand L", "about": "These values are gathered from the members' own records, and the series may have further members that aren't given here. A pair of members is compared in the methods that have both. The methods disagree on it if two put it in opposite orders, each by more than any stated margin, and it's otherwise too close to tell if one is within that margin. Signs are counted likewise. A percentage is null where the mean size is within the margin. Agreement between methods doesn't show that they're right.", "quantities": [{"quantity": "Si 2p3/2 binding energy from the clean face's vacuum level, in eV", "methods_and_checks": ["Plane-wave PAW DFT in VASP 6.6.1, as the difference of total energies with and without a core hole, corrected on a surface for the hole's periodic images. Each functional takes the same structure, which r²SCAN+rVV10 in our DFT code relaxed, mostly from a learned potential's proposal. Each element's binding energies are tied to one measured line, so the functionals' agreement on their size shows little, and it's their changes between members that test them. The runs have a frozen core, and on our test molecules r²SCAN's 2p shifts of Al, Si, P and S were on average 6 to 7% larger than all-electron PySCF's, by up to 0.6 eV, and some metals' were off by as large a share or more. A small shift whose initial- and final-state parts nearly cancel can be off by a larger one. A member with unlike atoms of an element gives the sort that its note names. Unless the quantity names an element, that atom can be of another element from one member to the next, as the one that binds comes first. Outside metals each face has its own zero, its vacuum level, so a change of binding energy between faces includes that of their potentials, and spectra wouldn't show it as it stands. Members can differ in their site and coverage, and their own records have the known errors."], "members": [{"member": "Cl", "note": "2p3/2 of Si in C3H7Cl2Si, bonded to C and 2 Cl, and to O of the surface; its sort is unchecked against measurements", "r²SCAN": 108.5, "HSE06": 108.57, "PBEsol": 108.32}, {"member": "OMe", "note": "2p3/2 of Si in C5H13O2Si, bonded to 2 O and C, and to O of the surface; its sort is unchecked against measurements", "r²SCAN": 107.95, "HSE06": 107.99, "PBEsol": 107.8}], "agreement": {"margin": 0.1, "all methods": {"on_each_member's_sign": {"agree": 2, "disagree": 0}, "on_each_pair's_order": {"agree": 1, "disagree": 0}}, "HSE06 against r²SCAN": {"on_each_member's_sign": {"agree": 2, "disagree": 0}, "on_each_pair's_order": {"agree": 1, "disagree": 0}, "mean_difference": 0.055, "mean_absolute_difference_as_percent_of_the_mean_size": 0.1, "mean_absolute_difference_in_changes_between_members_as_percent_of_their_mean_size": 5.5}, "PBEsol against r²SCAN": {"on_each_member's_sign": {"agree": 2, "disagree": 0}, "on_each_pair's_order": {"agree": 1, "disagree": 0}, "mean_difference": -0.165, "mean_absolute_difference_as_percent_of_the_mean_size": 0.2, "mean_absolute_difference_in_changes_between_members_as_percent_of_their_mean_size": 5.5}}}, {"quantity": "C 1s binding energy from the clean face's vacuum level, in eV", "methods_and_checks": ["Plane-wave PAW DFT in VASP 6.6.1, as the difference of total energies with and without a core hole, corrected on a surface for the hole's periodic images. Each functional takes the same structure, which r²SCAN+rVV10 in our DFT code relaxed, mostly from a learned potential's proposal. Each element's binding energies are tied to one measured line, so the functionals' agreement on their size shows little, and it's their changes between members that test them. The runs have a frozen core, and on our test molecules r²SCAN's 2p shifts of Al, Si, P and S were on average 6 to 7% larger than all-electron PySCF's, by up to 0.6 eV, and some metals' were off by as large a share or more. A small shift whose initial- and final-state parts nearly cancel can be off by a larger one. A member with unlike atoms of an element gives the sort that its note names. Unless the quantity names an element, that atom can be of another element from one member to the next, as the one that binds comes first. Outside metals each face has its own zero, its vacuum level, so a change of binding energy between faces includes that of their potentials, and spectra wouldn't show it as it stands. Members can differ in their site and coverage, and their own records have the known errors."], "members": [{"member": "Cl", "note": "1s of C in C3H7Cl2Si, bonded to 2 H, C and Si; its sort is unchecked against measurements", "r²SCAN": 290.18, "HSE06": 290.24, "PBEsol": 290.25}, {"member": "OMe", "note": "1s of C in C5H13O2Si, bonded to 3 H and O; its sort is unchecked against measurements", "r²SCAN": 292.29, "HSE06": 292.31, "PBEsol": 292.18}], "agreement": {"margin": 0.1, "all methods": {"on_each_member's_sign": {"agree": 2, "disagree": 0}, "on_each_pair's_order": {"agree": 1, "disagree": 0}}, "HSE06 against r²SCAN": {"on_each_member's_sign": {"agree": 2, "disagree": 0}, "on_each_pair's_order": {"agree": 1, "disagree": 0}, "mean_difference": 0.04, "mean_absolute_difference_as_percent_of_the_mean_size": 0.0, "mean_absolute_difference_in_changes_between_members_as_percent_of_their_mean_size": 1.9}, "PBEsol against r²SCAN": {"on_each_member's_sign": {"agree": 2, "disagree": 0}, "on_each_pair's_order": {"agree": 1, "disagree": 0}, "mean_difference": -0.02, "mean_absolute_difference_as_percent_of_the_mean_size": 0.0, "mean_absolute_difference_in_changes_between_members_as_percent_of_their_mean_size": 8.5}}}, {"quantity": "shift from the substrate's own line, of a surface atom that the species has changed, in eV", "methods_and_checks": ["Plane-wave PAW DFT in VASP 6.6.1, as the difference of total energies with and without a core hole, corrected on a surface for the hole's periodic images. Each functional takes the same structure, which r²SCAN+rVV10 in our DFT code relaxed, mostly from a learned potential's proposal. Each element's binding energies are tied to one measured line, so the functionals' agreement on their size shows little, and it's their changes between members that test them. The runs have a frozen core, and on our test molecules r²SCAN's 2p shifts of Al, Si, P and S were on average 6 to 7% larger than all-electron PySCF's, by up to 0.6 eV, and some metals' were off by as large a share or more. A small shift whose initial- and final-state parts nearly cancel can be off by a larger one. A member with unlike atoms of an element gives the sort that its note names. Unless the quantity names an element, that atom can be of another element from one member to the next, as the one that binds comes first. Outside metals each face has its own zero, its vacuum level, so a change of binding energy between faces includes that of their potentials, and spectra wouldn't show it as it stands. Members can differ in their site and coverage, and their own records have the known errors."], "members": [{"member": "Cl", "note": "1s of surface O bonded to Si, and to Si of the species; its sort is unchecked against measurements", "r²SCAN": 0.2, "HSE06": 0.19, "PBEsol": 0.2}, {"member": "OMe", "note": "1s of surface O bonded to Si, and to Si of the species; its sort is unchecked against measurements", "r²SCAN": 0.01, "HSE06": -0.02, "PBEsol": 0.02}], "agreement": {"margin": 0.1, "all methods": {"on_each_member's_sign": {"agree": 1, "disagree": 0, "too_close_to_tell": 1}, "on_each_pair's_order": {"agree": 1, "disagree": 0}}, "HSE06 against r²SCAN": {"on_each_member's_sign": {"agree": 1, "disagree": 0, "too_close_to_tell": 1}, "on_each_pair's_order": {"agree": 1, "disagree": 0}, "mean_difference": -0.02, "mean_absolute_difference_as_percent_of_the_mean_size": 19.0, "mean_absolute_difference_in_changes_between_members_as_percent_of_their_mean_size": 10.5}, "PBEsol against r²SCAN": {"on_each_member's_sign": {"agree": 1, "disagree": 0, "too_close_to_tell": 1}, "on_each_pair's_order": {"agree": 1, "disagree": 0}, "mean_difference": 0.005, "mean_absolute_difference_as_percent_of_the_mean_size": 4.8, "mean_absolute_difference_in_changes_between_members_as_percent_of_their_mean_size": 5.3}}}]}